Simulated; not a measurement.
{"formula": "CdS", "space_group": "F-43m", "property": "surface energy and band edges", "of": {"face": "(2 1 1)", "terminations": ["half a plane of CdS, with CdS at 1.20 Å beneath it as cut", "half a plane of CdS, with CdS at 1.20 Å beneath it as cut"]}, "method": {"name": "r²SCAN on a slab", "program": "dft"}, "notes": ["The cut leaves half of one plane on each side, and a face that ends in a whole plane can have very different values.", "The cut breaks 9.5 Cd–S (2.55 Å) bonds per nm², for the two new faces together.", "The slab's two sides end in the same planes, but their atoms may lie differently, so its energy and stress are their means, and any pair of numbers has one for each.", "The slab is bare and stoichiometric. A learned potential (PET-OMat) chose its cut.", "The remaining notes are on the crystal's structure and ground state.", "The gap in r²SCAN is typically 20 to 30% too narrow, by our tests."], "caution": "Some of these results are doubtful; see the notes after them.", "structure": {"cell": {"a": 5.878}, "sites": [["Cd", "4a", 0, 0, 0], ["S", "4c", 0.25, 0.25, 0.25]], "relaxed_in": "r²SCAN", "starting_structure": "a measured one from the Crystallography Open Database", "slab": {"atoms": 72, "thickness_A": 21.6, "surface_cell": {"a": 8.31, "b": 10.18, "gamma": 90.0}}}, "values": {"mean_surface_energy_J_per_m2": null, "ionisation_energy_eV": null, "electron_affinity_eV": null}, "ground_state": {"method": "r²SCAN", "program": "dft", "energy_above_hull_meV_per_atom": 0, "magnetic_order": "none"}, "notes_on_the_results": {"notes": ["As cut, the slab has an electric field inside, from a polar cut or from charge that passes between its sides, and it wasn't relaxed. Another termination of this face needn't have one. Such a field tilts a slab's levels, and makes its energy depend on its thickness. So its figures are unreliable, and none is given as a value."], "on_the_method": {"known_error": "None applies, since it gives no value."}}, "run_times": {"this_property": ["The learned potential PET-OMat, first guess at the structure, which DFT may not use (2 atoms): 10 s on 4 vCPUs (AMD EPYC).", "The learned potential PET-OMat, screening and relaxations of candidate slabs, 4 runs (at most 128 atoms): from 25 s (1 face) to 94 s (7 faces) on 16 vCPUs, summing to 3.6 min.", "r²SCAN relaxation in a fixed cell (16 atoms, 12 k-points, cell with vacuum, 3 steps): 77 s on 4 vCPUs (AMD EPYC).", "r²SCAN relaxation in a fixed cell, 3 runs (cell with vacuum, 3 steps): from 19 s (22 atoms, 12 k-points) to 67 s (20 atoms, 9 k-points) on 16 vCPUs, summing to 2.2 min.", "r²SCAN single point, 11 runs: from 3 s (2 atoms, 270 k-points) to 71 s (28 atoms, 16 k-points, cell with vacuum) on 4 vCPUs, summing to 4.5 min.", "r²SCAN single point, 9 runs: from 11 s (2 atoms, 3,822 k-points) to 17 min (72 atoms, 42 k-points, cell with vacuum) on 16 vCPUs, summing to 34 min.", "r²SCAN single point with band energies, 2 runs (cell with vacuum): 89 s (22 atoms, 20 k-points, bands at 33 k-points) and 94 s (28 atoms, 16 k-points, bands at 28 k-points) on 16 vCPUs (Intel Xeon).", "r²SCAN single point with band energies, 2 runs (2 atoms, bands at 1 k-point): 1 s (6×6×6 k-mesh) and 3 s (5×5×5 k-mesh) on 4 vCPUs (AMD EPYC).", "HSE06 single point, 3 runs: from 4 s (2 atoms, 6×6×6 k-mesh) to 2.0 min (16 atoms, 9 k-points, cell with vacuum) on 16 vCPUs, summing to 3.8 min.", "Together these used 13 vCPU-hours.", "These runs were for 5 cuts of its faces together."]}}